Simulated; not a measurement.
{"formula": "La2Y2Au3", "space_group": "I2_13", "property": "optical response and colour of a metal", "method": {"name": "r²SCAN", "program": "dft", "known_error": "In our tests on 21 metals, its reflectance near 633 nm missed the measured one by 4 percentage points in the median, but by 19 to 28 in copper, TiN and AuAl₂, and in an earlier test by 38 in VN."}, "notes": ["The spectrum is that of independent particles, without local fields or spin–orbit coupling. The free electrons' damping isn't calculated, but taken as 0.1 eV. The transitions between bands are smeared by 0.1 eV, and their lifetimes, which would smooth peaks and dips, are left out.", "A reflectance is a flat surface's at normal incidence, and the colour is that of its mirror reflection in daylight. They and ε are means over polarisations. The film is free-standing and has that mean ε, and the sunlight is AM1.5G. The sphere is far smaller than the wavelength, and a value for a range is a mean over photon energy.", "r²SCAN puts the filled d bands of Au too high, so any transitions from them begin too low, in a true metal by some tenths of an eV. r²SCAN misplaces the f levels of La, so the transitions from or to them are unreliable.", "The lowest plasmon is taken as the first energy at which ε₁ rises through zero with an ε₂ under 2, or under 5 if that zero is sharp. The strongest peak of energy loss can lie far higher. Over 8 eV ε₁ often grazes zero, so the plasmon can be many eV wide, and another zero could have counted. Its energy hasn't been tested against measurement."], "values": {"unscreened_plasma_energy_of_free_electrons_eV": 1.56, "lowest_plasmon_eV": 11.86, "interband_onset_eV": null, "reflectance_percent": {"450 nm": 56, "550 nm": 67, "633 nm": 69, "650 nm": 68}, "permittivity_at_633_nm": {"ε1": -13, "ε2": 17}, "interband_ε2": {"0.5 eV": 83, "0.75 eV": 61, "1 eV": 43, "1.25 eV": 36, "1.5 eV": 28, "2 eV": 16, "3 eV": 4.8, "5 eV": 7.5}, "plasmonic_quality_−ε1/ε2_at_633_nm": 0.76, "colour_CIELAB": {"L*": 85, "a*": -2, "b*": 10, "C*": 10}, "sunlight_absorbed_by_an_opaque_piece_percent": 36, "daylight_through_a_10_nm_film_percent": 34, "absorption_of_a_small_sphere_in_water_um2_per_um3": {"400 to 700 nm": 32, "700 to 1350 nm": 4.5}, "mean_interband_ε2_from_800_to_2500_nm": 47}, "structure": {"cell": {"a": 9.116}, "sites": [["La", "8a", 0.0714, 0.0714, 0.0714], ["Y", "8a", 0.3176, 0.3176, 0.3176], ["Au", "12b", 0.3929, 0, 0.25]], "relaxed_in": "r²SCAN", "starting_structure": "a calculated one from the Alexandria database"}, "ground_state": {"method": "r²SCAN", "program": "dft", "energy_above_hull_meV_per_atom": 87, "magnetic_order": "none"}, "notes_on_the_results": {"notes": ["The mean ε₁ first rises through zero at 3.38 eV, but with an ε₂ of 5.2 that is too damped to count as a plasmon. The lowest zero that is sharp, or has little loss, is the plasmon at 11.86 eV.", "Up to 8 eV, the mean ε₂ of the transitions between bands has a local peak of 8.6 at 5.2 eV. It is already over 1 at 0.3 eV, the lowest energy that is looked at, so no onset is given. A clear window, in which it stays under 1 just above the plasmon, is looked for only where the plasmon lies under 5 eV.", "Between 0.5 and 5 eV, a small sphere of it in water absorbs with its most prominent peak at 2.83 eV, where its cross-section for each volume is 67 μm² per μm³ and ε is −3.1 + 4.5i. The sphere's plasmon needs ε₁ near −3.5 and a small ε₂."]}, "run_times": {"this_property": ["r²SCAN single point with independent-particle optics (14 atoms, 6×6×6 k-mesh, 274 bands, k·p interpolation between the k-points): 4.0 min on 4 vCPUs (Intel Xeon)."]}}